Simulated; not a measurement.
{"formula": "Cr2Pd9Au", "space_group": "P4/mmm", "property": "magnetic ground state among collinear orders", "method": {"name": "r²SCAN", "program": "dft", "known_error": "On metals of V to Ni other than oxides and halides in our tests, it told rightly whether a magnet has a net moment or is an antiferromagnet in 82 of 96, made strong magnets' net moments 14% too large on average, and gave moments to 13 of 22 that have no magnetic order. Its competing phases and elements may have used any of our builds. Put on one zero, their energies agreed within 0.13 meV per atom in nine of ten, but about one magnetic run in fifty ended in another state."}, "notes": ["The moments are spins alone, and a site's is that within a sphere whose radius is about 0.4 of its atom's shortest bond.", "The values with spin–orbit coupling rest on a further run, with no atom moved and the spins started along c. All the others leave it out.", "r²SCAN puts the magnetic metals Cr, Fe and Co too low in energy beside many of their compounds, so one that has been made can seem unstable, most of all where that element is among its competing phases.", "Plain r²SCAN's moments in the antiferromagnetic metals that we tested were about right where the measured ones are large, but 1 to 2 μB too high where those are about 2 μB or less. Plain r²SCAN also gives moments, small or large, to many metals that have no magnetic order."], "caution": "Some of these results are doubtful; see the notes after them.", "values": {"magnetic_order": "antiferromagnetic", "kind_of_order_is_decided_in_this_method": true, "net_moment_μB_per_formula_unit": 0.0, "site_moments_μB": {"Cr": [3.33, -3.33]}, "with_spin_orbit": {"sizes_of_spin_moments_μB": {"Cr": 3.33}}, "without_it_on_the_same_k_points": {"sizes_of_spin_moments_μB": {"Cr": 3.33}}, "list_of_orders": [{"order": "the ground state's order (spins opposed in all of the Cr–Cr pairs at 3.87 Å, all at 3.92 Å and all at 7.87 Å)", "energy_meV_per_magnetic_atom": -130}, {"order": "spins opposed in all of the Cr–Cr pairs at 3.87 Å, all at 3.92 Å and none at 7.87 Å", "energy_meV_per_magnetic_atom": -128}, {"order": "spins opposed in none of the Cr–Cr pairs at 3.87 Å, all at 3.92 Å and all at 7.87 Å", "energy_meV_per_magnetic_atom": -60}, {"order": "spins opposed in none of the Cr–Cr pairs at 3.87 Å, all at 3.92 Å and none at 7.87 Å", "energy_meV_per_magnetic_atom": -52}, {"order": "parallel spins", "energy_meV_per_magnetic_atom": 0}]}, "structure": {"cell": {"a": 3.913, "c": 11.754}, "sites": [["Cr", "2g", 0, 0, 0.3345], ["Pd", "1c", 0.5, 0.5, 0], ["Pd", "2e", 0, 0.5, 0.5], ["Pd", "2h", 0.5, 0.5, 0.3374], ["Pd", "4i", 0, 0.5, 0.174], ["Au", "1a", 0, 0, 0]], "relaxed_in": "r²SCAN", "starting_structure": "a calculated one from the Alexandria database"}, "ground_state": {"method": "r²SCAN", "program": "dft", "energy_above_hull_meV_per_atom": 1}, "notes_on_the_results": {"notes": ["By their coarse meshes of k-points, the list's energies can be several meV off.", "Spins are opposed in all of the Cr–Cr pairs at 3.89 Å and in all at 3.91 Å.", "This is the lowest state found from 12 collinear starts. The list's distances and energies, per Cr, are from rougher runs with fewer k-points, on the structure relaxed from parallel spins. With the two compared states relaxed and with the full k-points, this state lies 125 meV per Cr below parallel spins. The list leaves out further states, from −38 up."]}}